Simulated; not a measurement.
{"formula": "EuIBr", "space_group": "Pnma", "property": "band gap", "method": {"name": "HSE06, without phonons or spin–orbit coupling, but for the values that name the coupling", "program": "our DFT code", "known_error": "In our tests on three rock-salt chalcogenides of divalent europium, HSE06's gap was 1 to 1.5 eV narrower than the measured one, and we have no test on its other compounds."}, "notes": ["With divalent europium this gap depends on the code: VASP's is usually about 0.3 eV narrower than our DFT code's.", "That is with the moments along c, and is only an estimate, since a magnet's band edges may be other states in the two methods.", "Coordinates of k are in the reciprocal axes of the conventional cell.", "The remaining notes are on the crystal's structure and ground state.", "r²SCAN can make the volume of a compound of divalent Eu 5% too small.", "r²SCAN puts europium's filled 4f states too high, so the real gap may be much wider than r²SCAN's.", "r²SCAN+rVV10 can choose the wrong magnetic order, or give one to a crystal that really has none."], "values": {"band_gap_eV": 3.1, "gap_type": "direct", "valence_top_at": "Γ", "conduction_bottom_at": "Γ", "least_direct_gap_eV": 3.1, "band_gap_with_spin_orbit_eV": 2.83}, "structure": {"cell": {"a": 8.339, "b": 4.743, "c": 9.686}, "sites": [["Eu", "4c", 0.2265, 0.25, 0.1291], ["I", "4c", 0.4734, 0.25, 0.8327], ["Br", "4c", 0.3554, 0.25, 0.4356]], "relaxed_in": "r²SCAN+rVV10", "starting_structure": "a measured one from the Crystallography Open Database"}, "ground_state": {"method": "r²SCAN+rVV10", "program": "our DFT code", "energy_above_hull_meV_per_atom": 0, "band_gap_eV": 1.06, "band_gap_with_spin_orbit_eV": 0.79, "magnetic_order": "ferromagnetic"}, "notes_on_the_results": {"notes": ["Both edges belong to the majority spin.", "The valence bands are as high at the zone-boundary point k = (0.5, 0, 0), to within 0.01 eV.", "The gap with spin–orbit coupling is HSE06's, less the 0.27 eV that the coupling takes from the gap in r²SCAN+rVV10 on this structure."]}, "run_times": {"this_property": ["Our DFT code, HSE06 single point with band energies (12 atoms, 45 k-points, bands at 8 k-points, spin-polarised): 77 s on 16 vCPUs (AMD EPYC)."]}}